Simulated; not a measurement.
{"formula": "BaCr2(SeO3)4", "space_group": "P-1", "property": "altermagnetism and spin splitting", "method": {"name": "r²SCAN+U (U = 1 eV on Cr)", "program": "dft", "known_error": "Its classing of a given order agreed with a second analysis for all 137 antiferromagnets in our tests, so it is as sure as the calculated order and structure."}, "notes": ["The remaining notes are on the crystal's structure and ground state.", "In our tests on oxides, the gap in r²SCAN with a U missed measured ones by 0.5 eV on average, and was about as often too wide as too narrow.", "r²SCAN+U can choose the wrong magnetic order, or give one to a crystal that really has none."], "values": {"is_altermagnet": false, "largest_spin_moment_within_a_sphere_μB": 2.43}, "structure": {"cell": {"a": 5.223, "b": 6.826, "c": 7.732, "alpha": 85.4, "beta": 90.07, "gamma": 85.8}, "sites": [["Ba", "1a", 0, 0, 0], ["Cr", "1b", 0, 0, 0.5], ["Cr", "1e", 0.5, 0.5, 0], ["Se", "2i", 0.0074, 0.449, 0.2567], ["Se", "2i", 0.4812, 0.2076, 0.6691], ["O", "2i", 0.0262, 0.7119, 0.569], ["O", "2i", 0.1708, 0.6404, 0.9046], ["O", "2i", 0.2363, 0.9339, 0.31], ["O", "2i", 0.2741, 0.0274, 0.6701], ["O", "2i", 0.3124, 0.3809, 0.1982], ["O", "2i", 0.4464, 0.2519, 0.8842]], "relaxed_in": "r²SCAN+U (U = 1 eV on Cr)", "starting_structure": "a guess, made by putting other elements into another crystal's structure, and relaxing or resizing it with learned potentials"}, "ground_state": {"method": "r²SCAN+U", "program": "dft", "energy_above_hull_meV_per_atom": 0, "magnetic_order": "antiferromagnetic"}, "notes_on_the_results": {"notes": ["In the calculated order, spins are opposed in all of the Cr1–Cr1 pairs at 5.22 Å and in all of the Cr2–Cr2 pairs at 5.22 Å. An element's sites are numbered as they come in the structure. The real crystal's pattern can be another.", "It isn't an altermagnet, since a translation takes one spin's atoms to the other's, which makes the two spins' bands the same at every k-point. None of the orders that were searched is one."]}}